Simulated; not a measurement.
{"formula": "Ag4Cu2F9", "space_group": "C2/c", "property": "magnetic moments under pressure", "method": {"name": "r²SCAN, from cells of slightly less and more volume with the shape and atoms relaxed, at 0 K", "program": "dft", "known_error": "In our tests of r²SCAN on three strongly magnetic metals, the net moment's fall with pressure was within 12% of the measured one in two of them, but three times too small in YFe₂, and in 29 crystals whose d ln m/d ln V was 1 or more, another meta-GGA found no magnetic order in half, and typically differed by a factor of two in the rest."}, "notes": ["The remaining notes are on the crystal's structure and ground state.", "Without a U, r²SCAN can turn an insulating oxide or halide with moments into a metal.", "r²SCAN can give a metal moments that are too large, or that the real one lacks, and can choose the wrong order."], "caution": "Some of these results are doubtful; see the notes after them.", "values": {"log_moment_slope_with_log_volume": 0.02, "hydrostatic_bulk_modulus_GPa": 58.4}, "structure": {"cell": {"a": 10.157, "b": 5.659, "c": 14.605, "beta": 92.09}, "sites": [["Ag", "8f", 0.1653, 0.022, 0.1891], ["Ag", "8f", 0.1748, 0.0085, 0.9826], ["Cu", "8f", 0.0055, 0.4737, 0.8484], ["F", "4e", 0, 0.2802, 0.25], ["F", "8f", 0.0083, 0.1872, 0.5832], ["F", "8f", 0.1269, 0.3254, 0.767], ["F", "8f", 0.1341, 0.3722, 0.096], ["F", "8f", 0.1604, 0.3789, 0.4154]], "relaxed_in": "r²SCAN", "starting_structure": "a calculated one from the Alexandria database"}, "ground_state": {"method": "r²SCAN", "program": "dft", "energy_above_hull_meV_per_atom": 57, "magnetic_order": "ferromagnetic"}, "notes_on_the_results": {"notes": ["With 2% less and more volume (steps of 0.02 in ln V), and the shape and atoms relaxed, in the same magnetic order, the pressure changes by +1.19 and −1.14 GPa, which is a bulk modulus of 58.4 GPa. Each 1% of volume changes a by −0.09%, b by 0.21% and c by 0.87%, and the angles too.", "The integral of the spin density's size, which is 0.21 μB per atom, changes by −0.04% when squeezed and by +0.04% when stretched, so d ln m/d ln V is 0.02. The net moment doesn't change.", "Its elastic constants didn't settle whether the structure is mechanically stable, and these results are for it with its symmetry kept.", "The remaining notes are on the crystal's structure and ground state.", "The ground state's Fermi level lies about 0.2 eV below a gap of about 0.6 eV, with 2 holes between them for every 30 atoms."]}, "run_times": {"this_property": ["r²SCAN relaxation in a fixed cell, 9 runs (30 atoms, 225 k-points, spin-polarised): from 2.1 min (2 steps) to 8.7 min (6 steps) on 16 vCPUs, summing to 41 min."]}}